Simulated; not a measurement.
{"formula": "Y3Ir2Zn9", "space_group": "Immm", "property": "Mössbauer parameters", "of": {"nucleus": "193Ir"}, "method": {"name": "r²SCAN", "program": "dft", "known_error": "These runs use's own PAW data, which differ from the ground state's."}, "notes": ["Spin–orbit coupling is left out, which can move the gradients at and beside Ir. In our tests it moved some heavy elements' by next to nothing, and Bi's in Bi₂Se₃ by over half."], "structure": {"cell": {"a": 4.243, "b": 8.874, "c": 12.785}, "sites": [["Y", "2a", 0, 0, 0], ["Y", "4i", 0, 0, 0.3081], ["Ir", "4h", 0, 0.1903, 0.5], ["Zn", "2d", 0.5, 0, 0.5], ["Zn", "8l", 0, 0.2788, 0.1266], ["Zn", "8l", 0, 0.3592, 0.3348]], "relaxed_in": "r²SCAN", "starting_structure": "a calculated one from the Alexandria database"}, "values": {"sites": {"Ir": {"isomer_shift_mm_per_s": -0.13, "quadrupole_splitting_mm_per_s": -2.13, "Vzz_1e21_V_per_m2": -13.3, "asymmetry": 0.48, "Vzz_axis": "along c"}}}, "ground_state": {"method": "r²SCAN", "program": "dft", "energy_above_hull_meV_per_atom": 33, "magnetic_order": "none"}, "notes_on_the_results": {"notes": ["The parameters are for atoms at rest. Velocities are for the γ ray of 73 keV. The splitting has the sign of eQVzz, for the ground level's tabulated quadrupole moment Q of +751 mb (Stone, IAEA, INDC(NDS)-0833, 2021).", "By Löwdin's projections in the DFT code, Ir's d orbitals hold 8.43 electrons, and dxy + dx²−y² − (dxz + dyz)/2 − dz² is 0.00, with z along the axis of Vzz. These counts move charge from anions to cations, so they compare only between sites with like neighbours, and to about 0.03 electron. A positive imbalance makes Vzz more positive, but uneven p orbitals, which aren't counted, often outweigh it.", "The isomer shift is against Ir metal, from the density at the nucleus by a straight line that is fitted to the measured shifts of 7 sites. So few sites make the known error itself unsure, and five of them are complex ions, which we calculated in salts of our own choice."]}, "run_times": {"this_property": ["r²SCAN single point with electric field gradients (14 atoms, 768 k-points): 46 s on 4 vCPUs (Intel Xeon).", "r²SCAN single point with electric field gradients on a coarser k-mesh as a check (14 atoms, 400 k-points): 45 s on 4 vCPUs (Intel Xeon).", "r²SCAN single point (14 atoms, 400 k-points): 12 s on 16 vCPUs (AMD EPYC).", "Together these used 9.3 vCPU-minutes."]}}